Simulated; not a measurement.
{"formula": "Li2SrPuO6", "space_group": "R-3", "property": "refractive index and optical absorption", "method": {"name": "r²SCAN with spin–orbit coupling, by independent particles, with the shift that would give HSE06's gap without the coupling, and without excitons, local fields or phonons", "program": "dft", "known_error": "In our tests it missed 15 measured gaps of compounds of Tl, Pb or Bi by 0.4 eV on average, mostly too low, and eight refractive indices were 4% too high."}, "notes": ["Each transition is smeared by 0.1 eV, which limits how well an onset is placed.", "The remaining notes are on the crystal's structure and ground state.", "The ground state's two gaps alone don't show whether spin–orbit coupling has inverted the bands.", "Where empty 5f levels set the gap, that in r²SCAN can be far narrower than a hybrid functional's, and we haven't tested it against measurement.", "With spin–orbit coupling a gap in r²SCAN is usually too narrow, unless the bands are inverted, so it needn't be nearer the real one than the gap without."], "caution": "Some of these results are doubtful; see the notes after them.", "values": {"refractive_index_at_long_wavelengths": 2.15, "electronic_permittivity": 4.6, "refractive_index_at_589_nm": 2.71, "refractive_index_at_589_nm_by_polarisation": {"across c": 2.94, "along c": 2.19}, "birefringence_at_long_wavelengths": 0.195, "birefringence_at_589_nm": 0.756, "abbe_number": null, "onset_of_direct_absorption_at_1_per_μm_eV": 2.27, "onset_above_band_gap_eV": 0.02, "onset_of_direct_absorption_at_10_per_μm_eV": 2.27, "direct_absorption_at_589_nm_per_μm": 0, "efficiency_of_an_ideal_solar_cell_0.5_μm_thick_by_direct_absorption_percent": 15.8}, "structure": {"cell": {"a": 5.284, "c": 16.975}, "sites": [["Li", "6c", 0, 0, 0.1872], ["Sr", "3a", 0, 0, 0], ["Pu", "3b", 0, 0, 0.5], ["O", "18f", 0.0079, 0.313, 0.5633]], "relaxed_in": "r²SCAN", "starting_structure": "a calculated one from the Alexandria database"}, "ground_state": {"method": "r²SCAN", "program": "dft", "energy_above_hull_meV_per_atom": 144, "magnetic_order": "none"}, "notes_on_the_results": {"notes": ["Every transition is moved up by 1.87 eV, which without the coupling would make the least direct gap 2.49 eV, as in HSE06. The coupling narrows r²SCAN's least direct gap by 0.22 eV, to 0.40 eV, which the shift makes 2.27 eV. It narrows r²SCAN's band gap by 0.23 eV, and the same change turns the 2.47 eV in HSE06 into 2.25 eV.", "Up to 9 eV, the mean ε₂, smoothed by 0.1 eV, has peaks of 1.1 at 3.0 eV, 7.9 at 4.5 eV, 2.7 at 6.5 eV and 8.9 at 7.6 eV.", "The mean index doesn't rise from 656 nm to 486, where it is 2.41 and 1.70, so it has no Abbe number.", "Sunlight (AM1.5G) offers 9.8 mA/cm² above the band gap of 2.25 eV, of which a film 500 nm thick on a mirror, with no reflection at its front, absorbs 8.8. With only the radiative loss of a perfect absorber with that gap, a film's efficiency would be 15.8%. That is as uncertain as the absorption near the edge.", "Without the coupling, by the same functional and shift, absorption would reach 1 per μm at 2.49 eV, which is 0.02 eV above its band gap of 2.47 eV; the index at 589 nm would be 2.22; a film's efficiency would be 11.4%.", "The shift exceeds the unshifted direct gap with the coupling, so the strength of the absorption near the edge is uncertain. r²SCAN misplaces the f levels of Pu, so the transitions from or to them are unreliable.", "HSE06's own gap with the coupling is 2.07 eV, where this spectrum takes 2.25."]}, "run_times": {"this_property": ["r²SCAN single point (10 atoms, 81 k-points): 12 s on 4 vCPUs (Intel Xeon).", "HSE06 single point with band energies (10 atoms, 100 k-points, bands at 4 k-points): 32 s on 16 vCPUs (AMD EPYC).", "r²SCAN+SOC single point with band energies (10 atoms, 100 k-points, with a search for the band edges over many further k-points): 29 s on 16 vCPUs (AMD EPYC).", "r²SCAN+SOC ground state and band symmetries (10 atoms, 6×6×6 k-mesh): 21 s on 16 vCPUs (Intel Xeon).", "r²SCAN+SOC single point with independent-particle optics (10 atoms, 245 k-points, 6,615-point k-mesh for the optics, 96 empty bands): 18 min on 32 vCPUs (Intel Xeon).", "r²SCAN single point with independent-particle optics (10 atoms, 245 k-points, 6,615-point k-mesh for the optics, 48 empty bands): 59 s on 16 vCPUs (AMD EPYC).", "r²SCAN single point with independent-particle optics (10 atoms, 245 k-points, 48 empty bands, k·p interpolation between the k-points): 6.9 min on 4 vCPUs (Intel Xeon).", "Together these used 11 vCPU-hours."]}}